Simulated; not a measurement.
{"formula": "Nb5Rh4Zn", "space_group": "P4/mmm", "property": "optical response and colour of a metal", "method": {"name": "r²SCAN", "program": "dft", "known_error": "In our tests on 21 metals, its reflectance near 633 nm missed the measured one by 4 percentage points in the median, but by 19 to 28 in copper, TiN and AuAl₂, and in an earlier test by 38 in VN."}, "notes": ["The spectrum is that of independent particles, without local fields or spin–orbit coupling. The free electrons' damping isn't calculated, but taken as 0.1 eV. The transitions between bands are smeared by 0.1 eV, and their lifetimes, which would smooth peaks and dips, are left out.", "A reflectance is a flat surface's at normal incidence, and the colour is that of its mirror reflection in daylight. They and ε are means over polarisations. The film is free-standing and has that mean ε, and the sunlight is AM1.5G. The sphere is far smaller than the wavelength, and a value for a range is a mean over photon energy.", "The lowest plasmon is taken as the first energy at which ε₁ rises through zero with an ε₂ under 2, or under 5 if that zero is sharp. The strongest peak of energy loss can lie far higher. Over 8 eV ε₁ often grazes zero, so the plasmon can be many eV wide, and another zero could have counted. Its energy hasn't been tested against measurement."], "values": {"unscreened_plasma_energy_of_free_electrons_eV": 5.88, "least_unscreened_plasma_energy_over_polarisations_eV": 4.34, "polarisation_of_plasmon_and_onset": "across c", "lowest_plasmon_eV": 12.67, "interband_onset_eV": null, "reflectance_percent": {"450 nm": 59, "550 nm": 62, "633 nm": 60, "650 nm": 60}, "permittivity_at_633_nm": {"ε1": 1.7, "ε2": 32}, "interband_ε2": {"0.5 eV": 110, "0.75 eV": 52, "1 eV": 28, "1.25 eV": 23, "1.5 eV": 25, "2 eV": 32, "3 eV": 20, "5 eV": 14}, "colour_CIELAB": {"L*": 83, "a*": -1, "b*": 2, "C*": 2}, "sunlight_absorbed_by_an_opaque_piece_percent": 35, "daylight_through_a_10_nm_film_percent": 14, "width_of_hyperbolic_range_eV": 0.0, "absorption_of_a_small_sphere_in_water_um2_per_um3": {"400 to 700 nm": 10, "700 to 1350 nm": 4.7}, "mean_interband_ε2_from_800_to_2500_nm": 41}, "structure": {"cell": {"a": 2.849, "c": 19.316}, "sites": [["Nb", "1a", 0, 0, 0], ["Nb", "2g", 0, 0, 0.1997], ["Nb", "2g", 0, 0, 0.3977], ["Rh", "2h", 0.5, 0.5, 0.0992], ["Rh", "2h", 0.5, 0.5, 0.2987], ["Zn", "1d", 0.5, 0.5, 0.5]], "relaxed_in": "r²SCAN", "starting_structure": "a calculated one from the Alexandria database"}, "ground_state": {"method": "r²SCAN", "program": "dft", "energy_above_hull_meV_per_atom": 84, "magnetic_order": "none"}, "notes_on_the_results": {"notes": ["The free electrons' plasma energy is 5.88 eV (6.5 across c and 4.3 along c). The plasmon is given for light polarised across c, where the crystal conducts best. That polarisation's ε₁ first rises through zero at 1.44 eV, but with an ε₂ of 28 that is too damped to count as a plasmon. The lowest zero that is sharp, or has little loss, is the plasmon at 12.67 eV.", "Up to 8 eV, the mean ε₂ of the transitions between bands has a local peak of 32 at 2.0 eV. For light polarised across c, the ε₂ of the transitions between bands is already over 1 at 0.3 eV, the lowest energy that is looked at, so no onset is given. A clear window, in which it stays under 1 just above the plasmon, is looked for only where the plasmon lies under 5 eV.", "At 633 nm, depending on the polarisation, it reflects 62% across c and 55% along c, a contrast of 7 points.", "The absorption of a small sphere of it in water has no strong, clear peak between 0.5 and 5 eV, but rises to 38 μm² per μm³ by 5 eV. The sphere's plasmon needs ε₁ near −3.5 and a small ε₂.", "From 2.54 eV to 4.24 eV, ε₁ is negative for one polarisation and positive for another, and that is the widest of several such stretches. But to count as hyperbolic it has to be larger in size than ε₂ in both, and no such range is 0.05 eV wide. Within that stretch it comes nearest at 3.60 eV, where ε is −5.5 + 16i across c and 3.6 + 17i along c."]}, "run_times": {"this_property": ["r²SCAN single point with independent-particle optics (10 atoms, 484 k-points, 242-point k-mesh for the optics, 170 bands, k·p interpolation between the k-points): 1.8 min on 4 vCPUs (AMD EPYC)."]}}